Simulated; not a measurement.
{"formula": "Cu4P3Se4", "space_group": "P-1", "property": "lattice thermal conductivity", "of": {"temperature_K": 600}, "method": {"name": "the phonons' Boltzmann equation with three-phonon, four-phonon and isotope scattering, and wave-like tunnelling between branches, on forces from r²SCAN", "program": "The DFT code, phono3py 4.13 and FourPhonon 1.3, with our own scripts for the force constants", "known_error": "In our tests near 300 K, some in PBEsol, crystals that were too anharmonic for this method or had imaginary modes came out at 0.3 to 4 times the measured value."}, "notes": ["The crystal is taken as perfectly ordered, and any mixing of its elements on one kind of site, as in a solid solution, would usually lower the conductivity, and greatly if their masses differ widely.", "An element's sites are numbered in the order in which the structure lists them.", "Wavevectors q are in the reciprocal axes of the conventional cell.", "The remaining notes are on the crystal's structure and ground state.", "r²SCAN puts Cu's and Ag's filled d levels too high, so such a compound's gap is typically 0.6 to 1.1 eV too narrow, and can close."], "caution": "Some of these results are doubtful; see the notes after them.", "values": {"conductivity_W_per_m_K": null}, "structure": {"cell": {"a": 6.439, "b": 7.077, "c": 10.609, "alpha": 73.28, "beta": 75.19, "gamma": 77.37}, "sites": [["Cu", "2i", 0.1144, 0.0857, 0.0931], ["Cu", "2i", 0.1472, 0.5102, 0.2572], ["Cu", "2i", 0.295, 0.7882, 0.6907], ["Cu", "2i", 0.3739, 0.1213, 0.2552], ["P", "2i", 0.096, 0.0255, 0.5678], ["P", "2i", 0.1527, 0.3932, 0.9779], ["P", "2i", 0.3328, 0.5604, 0.0466], ["Se", "2i", 0.1943, 0.8424, 0.2917], ["Se", "2i", 0.2315, 0.4522, 0.7527], ["Se", "2i", 0.2904, 0.275, 0.4373], ["Se", "2i", 0.2925, 0.878, 0.9089]], "relaxed_in": "r²SCAN", "starting_structure": "a calculated one from the Materials Cloud three-dimensional crystals database, as copied in the data set Massive Atomic Diversity"}, "ground_state": {"method": "r²SCAN", "program": "dft", "energy_above_hull_meV_per_atom": 7, "magnetic_order": "none"}, "notes_on_the_results": {"notes": ["The conductivity isn't settled, since at 600 K the calculated widths of its phonons are on average 35.4% of their frequencies, counting none as over 100%, and we trust this perturbation theory only up to 8%. Without four-phonon scattering, whose calculated rates are unsure once they are so high, the mean width would be 18.3%. The fitted force constants give no imaginary phonon.", "The solution itself came to 0.31 W/(m K), as a mean over directions. That and the figures below may be far off, and count as no values. In our tests, crystals that were too anharmonic mostly came out at 0.4 to 0.9 times their measured conductivities, but CuI at 4 times. The force constants were fitted to the forces in 142 randomly displaced supercells, with Born charges found by perturbation theory with r²SCAN.", "By direction, the solution came to 0.36 W/(m K) along a, 0.27 along b and 0.28 along c, and its principal values are 0.23, 0.33 and 0.37. The lowest lies 35° from b.", "The heat capacity is 2.01 MJ/(m³ K). In displacements as large as classical thermal motion's, the cubic forces are 29% of the harmonic ones. The strongest bonds set that figure, which says little of a loosely held atom. Over all the modes, most of which carry little heat, the phonons' widths are on average 35.4% of their frequencies, and would be 18.3% without four-phonon scattering. Four-phonon collisions make 38% of the scattering of those that carry the heat.", "Half of the heat is carried by phonons below 105 cm⁻¹, and nine tenths below 484, in a spectrum that reaches 500 and whose widest gap runs from 285 to 348. Half is carried by free paths of over 1.1 nm, in modes that hold 1.0% of the heat capacity. Half is carried by phonons that are faster than 1.7 km/s, and half by those that live longer than 0.69 ps. These medians follow whichever modes still carry the heat, so more scattering can raise them.", "By frequency, in steps of 50 cm⁻¹ from zero, the shares of the heat are 43, 6, 4, 6, 6, 10, 0, 2, 1 and 21%. By branch, counted from the lowest at each wavevector, the first 6 carry 18, 18, 6, 1, 0 and 0%, and the other 60 together 56%.", "These are the 8 modes with the largest shares of the heat on this mesh of 315 wavevectors, each with its number of equivalent wavevectors, its frequency, speed and lifetime, and their joint share: branch 1 at q = (0, 1/7, 0), ×2, 14 cm⁻¹, 2.0 km/s, 6.9 ps, 5.1%; branch 2 at q = (1/9, 0, 1/5), ×2, 21 cm⁻¹, 2.4 km/s, 3.1 ps, 2.8%; branch 2 at q = (0, 0, 1/5), ×2, 16 cm⁻¹, 2.3 km/s, 3.0 ps, 2.7%; branch 2 at q = (0, 1/7, 0), ×2, 16 cm⁻¹, 2.2 km/s, 2.7 ps, 2.4%; branch 2 at q = (1/9, 0, 0), ×2, 13 cm⁻¹, 2.1 km/s, 3.6 ps, 2.3%; branch 3 at q = (0, 1/7, 0), ×2, 28 cm⁻¹, 3.7 km/s, 0.77 ps, 1.9%; branch 1 at q = (1/9, 0, 0), ×2, 11 cm⁻¹, 2.0 km/s, 3.2 ps, 1.9%; branch 1 at q = (0, 1/7, 1/5), ×2, 13 cm⁻¹, 1.5 km/s, 3.8 ps, 1.4%. The modes nearest Γ also stand for the longer waves that the mesh misses, so their shares, and those of the lowest frequencies, depend on the mesh. The four-phonon rates are sampled at random, so the lifetime and share of a mode that is scattered mostly that way can be far off.", "It would be 19% higher without four-phonon scattering, the same with one isotope of each element, and the same by relaxation times, which treat every collision as resisting the flow. Tunnelling between modes gives 79% of it, or 0.25 W/(m K), which is left out of the shares of the heat above. Our own correction for the longest sound waves, which phono3py's mesh samples poorly, gives 3% of the conductivity. In grains of 100 nm, whose walls scatter every phonon, it is 0.31 W/(m K), or 100% as much. That includes 0.25 W/(m K) of tunnelling, which was calculated again with the walls' scattering added to the modes' widths. Of the heat in those grains, tunnelling aside, half is carried below 115 cm⁻¹ and nine tenths below 484, and the lowest three branches carry 41%. With tunnelling, the conductivity within such a grain is 0.36 W/(m K) along a, 0.27 along b and 0.28 along c. Tunnelling isn't calculated again for the mean values without four-phonon scattering and with one isotope of each element, but is held at 0.25 W/(m K).", "By the fitted force constants, the lowest optical mode at Γ is 33 cm⁻¹, with 86% of its kinetic energy on Cu (49% on Cu3 and 22% on Cu4) and 13% on Se; and the lowest mode of the waves that double the cell, at q = (0, 0, 1/2), is 26 cm⁻¹, with 62% of its kinetic energy on Cu (22% on Cu3 and 17% on Cu1) and 30% on Se. Under 40 cm⁻¹ the fit can be off by tens of cm⁻¹, and can hide a weak instability. A mode can be low because its atoms are heavy, so these shares needn't show which atom is held most loosely.", "At 600 K its phonons are strongly damped. Heat then also shifts their frequencies, which is left out, and can change the value by a third or more.", "A separate calculation of its harmonic spectrum, by frozen waves, found no imaginary mode at its own wavevectors."]}, "run_times": {"this_property": ["Drawing of randomly displaced supercells: 4 s on 4 vCPUs (AMD EPYC).", "r²SCAN single point, 146 runs: from 12 s (66 atoms, 4 k-points) to 2.8 min (110 atoms, 12 k-points) on 16 vCPUs, summing to 2.1 h.", "r²SCAN DFPT permittivity and Born charges with their ground state (22 atoms, 60 k-points, further k-points of its own for the field's response): 9.2 min on 16 vCPUs (AMD EPYC).", "phono3py and FourPhonon, phonon Boltzmann transport with three-phonon scattering and randomly sampled four-phonon processes, after a fit of force constants to given forces (22 atoms, 315 three-phonon q-points): 24 min on 16 vCPUs (AMD EPYC).", "Together these used 42 vCPU-hours."]}}